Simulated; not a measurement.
{"formula": "AlCr2Se4", "space_group": "Fd-3m", "property": "magnetic ground state among collinear orders", "method": {"name": "r²SCAN", "program": "dft", "known_error": "On metals of V to Ni other than oxides and halides in our tests, it told rightly whether a magnet has a net moment or is an antiferromagnet in 82 of 96, made strong magnets' net moments 14% too large on average, and gave moments to 13 of 22 that have no magnetic order. Its competing phases and elements may have used one too. Put on one zero, their energies agreed within 0.13 meV per atom in nine of ten, but about one magnetic run in fifty ended in another state."}, "notes": ["The moments are spins alone, and a site's is that within a sphere whose radius is about 0.4 of its atom's shortest bond.", "The polarisation is averaged over about 0.1 eV.", "Moments that are too large can reverse the polarisation's sign, as they do in iron.", "In our tests r²SCAN made most magnetic metals' net moments too large, a few by over half. A weak moment can be several times too large, and even a large one may not be real.", "Without a U, r²SCAN can turn an insulating sulfide or selenide with moments into a metal, as r²SCAN did GaV₄S₈ in our tests, though most such metals had no gap in HSE06 either."], "caution": "Some of these results are doubtful; see the notes after them.", "values": {"magnetic_order": "ferromagnetic", "kind_of_order_is_decided_in_this_method": true, "net_moment_μB_per_formula_unit": 6.96, "magnetisation_T": 0.54, "site_moments_μB": {"Al": 0.06, "Cr": 3.28, "Se": -0.08}, "spin_polarisation_at_fermi_level_percent": 92, "list_of_orders": [{"order": "parallel spins", "energy_meV_per_magnetic_atom": 0}, {"order": "spins opposed in 2/3 of the Cr–Cr pairs at 3.75 Å and 2/3 at 6.50 Å", "energy_meV_per_magnetic_atom": 39}, {"order": "spins opposed in 1/4 of the Cr–Cr pairs at 3.75 Å and half at 6.50 Å", "energy_meV_per_magnetic_atom": 63}, {"order": "spins opposed in 1/3 of the Cr–Cr pairs at 3.75 Å and 2/3 at 6.50 Å", "energy_meV_per_magnetic_atom": 76}]}, "structure": {"origin_choice": 2, "cell": {"a": 10.616}, "sites": [["Al", "8a", 0.125, 0.125, 0.125], ["Cr", "16d", 0.5, 0.5, 0.5], ["Se", "32e", 0.257, 0.257, 0.257]], "relaxed_in": "r²SCAN", "starting_structure": "a calculated one from the Alexandria database"}, "ground_state": {"method": "r²SCAN", "program": "dft", "energy_above_hull_meV_per_atom": 32}, "notes_on_the_results": {"notes": ["By their coarse meshes of k-points, the list's energies can be several meV off.", "This is the lowest state found from five collinear starts. The list's distances and energies, per Cr, are from rougher runs with fewer k-points, on the structure relaxed from parallel spins. With the two compared states relaxed and with the full k-points, the best other state lies 35 meV per Cr higher. The list leaves out further states, from +106 up."]}}